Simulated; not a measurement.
{"formula": "KNaHgBr4", "space_group": "P2_1/m", "property": "relaxed structure and formation energy", "method": {"name": "r²SCAN+rVV10", "program": "dft"}, "notes": ["A learned potential took the relaxation's first steps, and DFT finished it. No distortion of lower symmetry was looked for, except any that an order of spins or orbitals brings, so the crystal may be unstable against one.", "The values with spin–orbit coupling rest on a further run, with no atom moved. All the others leave it out.", "The hull is built from a list of measured and predicted phases of these elements, in the same method. Most of those were relaxed by a learned potential and then loosely by DFT, which in a few left the potential's cell as it was.", "A label such as Br1 counts that element's sites, in the structure's order.", "The formation energy is relative to bcc K, bcc Na, solid Hg and solid Br₂.", "Our list of phases has no other structure of this formula, so none was compared.", "The gap of a halide in r²SCAN+rVV10 is typically 25 to 35% too narrow, by our tests."], "structure": {"cell": {"a": 7.178, "b": 7.431, "c": 8.65, "beta": 105.71}, "sites": [["K", "2e", 0.2074, 0.25, 0.0449], ["Na", "2e", 0.2216, 0.25, 0.5615], ["Hg", "2e", 0.7575, 0.25, 0.6674], ["Br", "2e", 0.5152, 0.25, 0.3854], ["Br", "2e", 0.5665, 0.25, 0.8851], ["Br", "4f", 0.0215, 0.5112, 0.7287]], "relaxed_in": "r²SCAN+rVV10", "before_relaxation": {"source": "a calculated one from the Alexandria database", "space_group": "P2_1/m", "cell": {"a": 7.499, "b": 7.731, "c": 8.902, "beta": 105.99}, "sites": [["K", "2e", 0.2166, 0.25, 0.0484], ["Na", "2e", 0.2189, 0.25, 0.5633], ["Hg", "2e", 0.7524, 0.25, 0.6703], ["Br", "2e", 0.5086, 0.25, 0.3942], ["Br", "2e", 0.5452, 0.25, 0.8688], ["Br", "4f", 0.0072, 0.5056, 0.7292]]}}, "values": {"formation_energy_eV_per_atom": -1.269, "energy_above_hull_meV_per_atom": 57, "cohesive_energy_eV_per_atom": 2.52, "band_gap_eV": 2.72, "gap_is_direct": true, "least_direct_gap_eV": 2.72, "density_g_per_cm3": 4.35, "volume_Å3_per_atom": 31.73, "magnetic_order": "none", "formation_energy_with_spin_orbit_eV_per_atom": -1.268, "band_gap_with_spin_orbit_eV": 2.64, "least_direct_gap_with_spin_orbit_eV": 2.64, "dimensions_of_bonding": 3, "is_polar": false, "nearest_neighbours_Å": {"Hg–Br": 2.58, "Na–Br": 2.92, "K–Br": 3.17}, "neighbours": {"K": "8 Br (6 at 3.17 to 3.38 and 2 at 4.03 Å) and 1 Hg at 3.92 Å [1 more Br at 4.43 Å]", "Na": "6 Br at 2.92 to 3.20 Å [NaBr₆ trigonal prism]", "Hg": "4 Br (1 at 2.58, 1 at 2.61 and 2 at 2.66 Å) [HgBr₄ tetrahedron, angles 94 to 117°]", "Br1": "1 Hg at 2.58 Å, 1 Na at 2.92 Å and 1 K at 3.17 Å", "Br2": "1 Hg at 2.61 Å, 1 Na at 3.20 Å and 3 K (1 at 3.24 and 2 at 4.03 Å)", "Br3": "1 Hg at 2.66 Å, 2 Na at 3.01 and 3.18 Å and 2 K at 3.32 and 3.38 Å"}, "shortest_distances_of_other_pairs_Å": {"Na–Hg": 3.69}, "lowest_mixture_of_other_formulas": [{"formula": "KHgBr3", "space_group": "Pnma", "share_of_atoms": 0.714, "formation_energy_eV_per_atom": -1.136, "structure_is_by_analogy": true}, {"formula": "NaBr", "space_group": "Fm-3m", "share_of_atoms": 0.286, "formation_energy_eV_per_atom": -1.8, "structure_is_from": "the Materials Project"}], "energy_above_that_mixture_meV_per_atom": 57}, "notes_on_the_results": {"notes": ["Through its 6 Br, Na shares edges with 2 Na and 2 Hg, and corners with 2 Hg. Through its 4 Br, Hg shares edges with 2 Na, and corners with 2 Na. That count leaves out K.", "No moments survive from a start with parallel spins.", "The band gap is direct, at Γ."], "on_the_method": {"known_error": "On compounds with a large volume per atom in our tests, it missed measured formation enthalpies by 0.06 eV per atom and volumes by 1.7% on average. Its competing phases and elements may have used any of our builds. Put on one zero, their energies agreed within 0.13 meV per atom in nine of ten, but about one magnetic run in fifty ended in another state."}}, "run_times": {"relaxation_and_ground_state": ["The learned potential PET-MAD, first guess at the structure, which DFT may not use (14 atoms): 18 s on 4 vCPUs (AMD EPYC).", "r²SCAN+rVV10 single point, 2 runs (14 atoms): 8 s (3×3×3 k-mesh, spin-polarised) and 18 s (90 k-points) on 16 vCPUs (Intel Xeon).", "r²SCAN+rVV10 single point (14 atoms, 18 k-points): 18 s on 4 vCPUs (Intel Xeon).", "r²SCAN+rVV10 relaxation (14 atoms, 3×3×3 k-mesh, 7 steps): 13 s on 16 vCPUs (Intel Xeon).", "r²SCAN+rVV10 single point with band energies (14 atoms, 24 k-points, bands at 73 k-points): 18 s on 16 vCPUs (Intel Xeon).", "r²SCAN+rVV10 single point with band energies (14 atoms, 24 k-points, bands at 5 k-points): 47 s on 4 vCPUs (Intel Xeon).", "r²SCAN+rVV10+SOC single point with band energies (14 atoms, 18 k-points, bands at 12 k-points): 13 s on 16 vCPUs (Intel Xeon).", "Together these used 24 vCPU-minutes."]}}